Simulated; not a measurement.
{"formula": "SiO2", "space_group": "I-42d", "property": "point defect", "of": {"defect": "C on O's site"}, "method": {"name": "HSE06 supercell at one k-point, with the atoms held where r²SCAN left them after a search in PBEsol, and corrected for its size", "program": "VASP 6.6.1, with our DFT code for the band gap and the permittivities, and pydefect 0.10.1 for the correction", "known_error": "Only two deep acceptors' levels were checked, which were 0.06 and 0.13 eV deeper than measured."}, "notes": ["Charges from +2 to −2 were calculated, in a supercell of 48 atoms whose images lie 9.9 Å apart. There, at one mean-value k-point, away from Γ, VASP relaxed 14 defect structures with PBEsol, and then, with r²SCAN, the best at each charge that the defect held. A relaxation stops, often at its first step in the second functional, once it is predicted to gain under 4 meV more in the first or 8 meV in the second, and that gain is counted. One that runs out of steps may have up to 50 meV left. The size correction (after Kumagai and Oba) uses a static permittivity of 3.7 to 3.9 by axis.", "Each charge's spin was chosen in PBEsol, at a k-point that splits degenerate levels, so a higher one may be the true one. Only the nearest neighbours are listed, so longer bonds may be left out.", "The remaining notes are on the crystal's structure and ground state.", "A real form can lie above another if it is made at high pressure or temperature. DFT can also misrank two forms, as r²SCAN puts rutile above anatase, and hcp Co above bcc.", "The gap in r²SCAN is typically 20 to 30% too narrow, by our tests."], "caution": "Some of these results are doubtful; see the notes after them.", "values": {"host_band_gap_eV": 7.71, "stable_charges": [2, 1, 0, -1], "transition_levels": [{"charges": "+2/+1", "above_valence_band_eV": 0.51, "below_conduction_band_eV": 7.2}, {"charges": "+1/0", "above_valence_band_eV": 1.33, "below_conduction_band_eV": 6.38}, {"charges": "0/-1", "above_valence_band_eV": 5.43, "below_conduction_band_eV": 2.28}]}, "structure": {"cell": {"a": 4.951, "c": 7.315}, "sites": [["Si", "4a", 0, 0, 0], ["O", "8d", 0.0972, 0.25, 0.125]], "relaxed_in": "r²SCAN", "starting_structure": "a calculated one from the Materials Project"}, "ground_state": {"method": "r²SCAN", "program": "our DFT code", "energy_above_hull_meV_per_atom": 6, "magnetic_order": "none"}, "notes_on_the_results": {"notes": ["VASP then ran HSE06 on five of the defect's structures and on the perfect cell, with the atoms held. Those are the states that were stable in r²SCAN or might become so, and the hybrid hasn't tested any other charge. The valence-band top is the perfect cell's highest level, moved by r²SCAN's step from its k-point to the true top, and the gap of 7.7 eV is HSE06's by our DFT code.", "As the Fermi level rises through the gap, the defect's charge goes from +2 to +1, then 0, then −1. (+2/+1) lies 0.51 eV above the valence-band top and 7.20 eV below the conduction-band bottom. (+1/0) lies 1.33 eV above the valence-band top and 6.38 eV below the conduction-band bottom. (0/−1) lies 5.43 eV above the valence-band top and 2.28 eV below the conduction-band bottom.", "Counting from the valence-band top, the study from r²SCAN's energies, in the same gap, has (+2/+1) at 0.28 eV; (+1/0) at 1.37 eV; (0/−1) at 5.41 eV; (−1/−2) at 7.69 eV.", "At a charge of −1, with one unpaired electron and 86% of the atoms' spin on one C, it has 2 Si at 1.75 Å, where O had 2 Si at 1.61 Å, and lies 0.6 Å off the site. At a charge of 0, with two unpaired electrons and 86% of the atoms' spin on one C, it has 2 Si at 1.79 Å, where O had 2 Si at 1.61 Å. At a charge of +1, with one unpaired electron and 86% of the atoms' spin on one C, it has 2 Si at 1.85 Å, where O had 2 Si at 1.61 Å. At a charge of +2, it has 1 O at 1.33 Å and 1 Si at 1.80 Å, where O had 2 Si at 1.61 Å (of which 1 Si is now 1.93 Å away), and one O atom has moved 1.3 Å towards the defect's site.", "At a charge of +2, HSE06 leaves a force of 0.7 eV/Å, net of any in the perfect cell, on an atom, so that state might gain up to some tenths of an eV by relaxing.", "In the study in r²SCAN, the last hole at a charge of +2 is bound hardly more deeply, if at all, than one that traps itself in the perfect crystal, which gains 0.85 eV with its self-interaction avoided. So it may belong or pass to the host, and that charge may not be stable. HSE06 often makes so wide a gap too narrow, by a few tenths of an eV or, in the widest, by over 2 eV, so levels may lie further from one edge or both than is given, and one just inside the true gap may be missed.", "The remaining notes are on the crystal's structure and ground state.", "The crystal lies 6 meV per atom above another structure of this formula, a measured one (COD 9005017) in space group P3_221."]}, "run_times": {"this_property": ["Our DFT code, r²SCAN single point (6 atoms, 5×5×5 k-mesh): 5 s on 4 vCPUs (AMD EPYC).", "Our DFT code, HSE06 single point (6 atoms, 75 k-points): 6 s on 16 vCPUs (AMD EPYC).", "Our DFT code, r²SCAN single point with band energies (6 atoms, 6×6×6 k-mesh, bands at 4 k-points): 5 s on 4 vCPUs (AMD EPYC).", "Our DFT code, r²SCAN DFPT Γ-point phonons, permittivity and Born charges with their ground state (6 atoms, 5×5×5 k-mesh, further k-points of its own for the field's response): 15 s on 4 vCPUs (AMD EPYC).", "pydefect, finite-size charge corrections, 18 runs: 2 to 3 s each on 4 vCPUs (AMD EPYC), summing to 41 s.", "Its runs, timed or not, include those on the perfect crystal, and the semilocal search for the defect's structures."]}}